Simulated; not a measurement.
{"property": "adsorption energy", "adsorbate": "GaCl3", "adsorbate_name": "gallium trichloride", "adsorbate_formula": "Cl3Ga", "surface": "bare cubic TaN(100), distorted", "series": ["Adsorption of compounds of Ga on bare cubic TaN(100), distorted, changing the ligands", "Adsorption of the compounds MCl3 on bare cubic TaN(100), distorted, changing the central atom M"], "definition": "The energy of the slab with one adsorbate, less those of the relaxed clean slab and the free adsorbate, so that a negative one means binding. It has no zero-point, thermal or spin–orbit term.", "method": "Plane-wave PAW DFT, with a dipole correction and Gaussian smearing of 0.2 eV, extrapolated to none. r²SCAN+rVV10 relaxed the slabs at a cutoff of 570 eV with a Γ-centred 3×3 mesh. rev-vdW-DF2 and vdW-DF2 each relaxed the lowest structure and its references again, with no search of its own (so a looser form may be lower in it) and with the slab scaled to its own lattice, at 510 eV (570 for vdW-DF2). The free adsorbate is in a box, at Γ with 0.01 eV of smearing. The DFT code's cutoffs are the middle of a smooth edge, and its single points have its search for lower electronic states. The slab's runs have no spin.", "slab": "The slab was cut from the bulk crystal, with 3 atomic layers. The lowest is held at the bulk's places. The best arrangements from annealing with the learned potential PET-MAD-S were at most 0.01 eV lower in DFT. Its cell has 48 Ta and 48 N, and one adsorbate on one side, which is 0.65 per nm².", "search": "The learned potential PET-MAD with D3 and another learned potential proposed poses from 208 starts and 48 further moves. DFT took a few steps in 13 trials, and went on to relax 5. The search was for the whole molecule, and didn't look for its reactions, whose products may lie much lower. Starts were put in contact, so a barrier may lie between the gas and a structure here.", "known_errors": "Against 5 measured energies of small molecules on RuO₂, IrO₂ and TiN, r²SCAN+rVV10 failed our check. It missed them by 0.47 eV on average (41% of their mean), mostly binding too strongly. The other methods' errors in the energies were 31% in rev-vdW-DF2, 17% in vdW-DF2 and 36% in RPBE. None of those adsorbates had Cl or Ga. Against the RPA on its own structures, on Cu, Ru, Mo and TiN, r²SCAN+rVV10 bound molecules more strongly by 0.42 eV on average (44%, in 38 cases), and atoms and radicals by 0.45 eV (12%, in 17). rev-vdW-DF2 did so by 21% and 13%. In 70 random cases, two searches that were at least as thorough as this one differed by over 0.05 eV in five (by up to 1.2 eV, or about 50%), and in a sixth only one of them found a minimum with the molecule whole. So a lower structure is missed in a few per cent or more. In 25 cases, 1.3 to 2 times the area moved the energy by 0.02 eV on average (1%), and 0.19 at most. On ten metallic faces two more held layers moved CO's and O's energies by 0.06 eV on average (2%), and by 0.13 at most. ", "notes": ["Real cubic TaN has vacancies. This perfect, thin slab distorts, which lifts one top N in four and lowers the energy by about 0.17 eV for each top Ta. That pattern is this cell's, not a measured one, and an adsorbate can change it.", "The energies count from a single molecule, but its vapour can be largely dimers or larger clusters, from which it would bind less strongly.", "The energies here count from a higher, metastable form."], "doubts": ["Some of these results are doubtful; see the notes after them."], "adsorption_energy_eV": {"r²SCAN+rVV10": -4.28, "rev-vdW-DF2": -4.01, "vdW-DF2": null}, "why_null": {"vdW-DF2": "It didn't keep this form in that functional. It is split into ClGa (bonded to the surface's Ta) and 2 × Cl (bonded to the surface's Ta). Within the adsorbate 2 Ga–Cl bonds opened."}, "agreement": "The 2 functionals agree on the sign. They span 0.27 eV, or 6% of r²SCAN+rVV10's value.", "lower_product_from_another_start": {"about": "So in r²SCAN+rVV10 the whole adsorbate is at best metastable. The barrier to this wasn't calculated and may be high, and other products may lie lower.", "binding": "It is split into Cl2Ga (bonded to the surface's Ta) and Cl (bonded to the surface's Ta). Within the adsorbate 1 Ga–Cl bond opened.", "energy_from_the_same_zero_eV": {"r²SCAN+rVV10": -4.52, "rev-vdW-DF2": null, "vdW-DF2": null}, "why_null": {"rev-vdW-DF2": "It didn't keep this form in that functional. It is split into ClGa (bonded to the surface's Ta) and 2 × Cl (bonded to the surface's Ta). Within the adsorbate 2 Ga–Cl bonds opened.", "vdW-DF2": "It didn't keep this form in that functional. It is split into Ga (bonded to the surface's Ta) and 3 × Cl (bonded to the surface's Ta). Within the adsorbate 3 Ga–Cl bonds opened."}}, "in_r²SCAN+rVV10": {"geometry": {"about": "A bond here is a distance within 0.4 Å of the sum of two covalent radii, or 0.3 Å with H.", "binding": "Its Ga is bonded to 1 Ta of the surface; 2 of its Cl are each bonded to 1 Ta of the surface.", "bonds_to_the_surface": {"adsorbate Ga (which had bonds to 3 Cl) to surface Ta (which had 5 N among its neighbours)": {"ang": [2.66], "bond_index_ICOBI": [0.62]}, "adsorbate Cl (which had bonds to 1 Ga) to surface Ta (which had 5 N among its neighbours)": {"ang": [2.49, 2.49], "bond_index_ICOBI": [0.54, 0.54]}}, "height_of_its_lowest_Cl_over_the_outermost_N_ang": 2.28, "its_most_changed_bonds_free_and_adsorbed_ang": {"Ga–Cl": [[2.1, 2.562], [2.1, 2.553], [2.1, 2.159]]}, "angles_free_and_adsorbed_deg": {"at its bonded Ga": [[120.0, 120.0, 120.0], [98.3, 99.2, 102.5]]}, "largest_move_in_the_slab_but_for_H_ang": {"N": 0.42}, "shortest_distance_to_its_periodic_images_ang": 9.83}, "parts_of_the_energy_eV": {"straining_the_slab": 0.59, "straining_the_adsorbate": 3.05, "joining_the_two_in_those_shapes": -7.92}, "rVV10's_term_within_the_whole_eV": -0.47, "bader_charges_e": {"net_on_the_adsorbate's_atoms": -1.15, "at_its_closest_bonds_before_and_after": {"adsorbate Ga (which had bonds to 3 Cl)": [1.61, 0.79], "adsorbate Cl (which had bonds to 1 Ga)": [-0.54, -0.66], "surface Ta (which had 5 N among its neighbours)": [1.81, 1.8]}}, "dipole_of_the_free_adsorbate_debye": 0.0, "work_function_clean_and_covered_eV": [3.35, 4.45], "d_band_centre_of_the_clean_site_from_the_fermi_level_eV": {"Ta": 0.54}, "vibrations": {"about": "Harmonic and unscaled. The slab is fixed but for atoms bonded to the adsorbate (unless 6.5 or more times as heavy as their partner), so some modes are partly the slab's. The zero-point change is with all of it fixed. The adsorbed list has only modes with over 12% of their kinetic energy on the adsorbate. Modes against the surface are rough, and those under 100 cm⁻¹ aren't listed.", "free_per_cm": [464, 464, 378, 138, 125, 125], "adsorbed_per_cm": [401, 272, 265, 193, 172, 165, 144, 139, 134, 122, 120, 112, 102, 100], "change_of_zero_point_energy_on_adsorption_eV": 0.01}, "other_relaxed_structures": [{"binding": "3 of its Cl are each bonded to 1 Ta of the surface; its Ga is bonded to 1 Ta of the surface.", "closest_bonds": ["adsorbate Cl (which had bonds to 1 Ga) to surface Ta (which had 5 N among its neighbours), 2.48 Å", "adsorbate Cl (which had bonds to 1 Ga) to surface Ta (which had 5 N among its neighbours), 2.48 Å"], "energy_from_the_same_zero_eV": -4.24}], "structure": {"about": "In Å, from the slab's nearest atom, with z along the outward normal.", "cell_ang": [[12.409, 0.0, 0.0], [0.0, 12.409, 0.0], [0.0, 0.0, 26.0]], "adsorbate": ["Ga -2.76 -0.52 2.57", "Cl -2.93 -3.06 2.48", "Cl -0.23 -0.12 2.48", "Cl -3.04 -0.23 4.69"], "nearest_atoms_of_the_slab": ["Ta 0.00 0.00 0.00", "Ta -3.25 -3.09 0.01", "Ta -3.25 -0.14 -0.02", "N -1.57 -1.65 -0.06", "N 1.57 1.50 0.34", "N -4.85 -1.61 0.29", "N 1.47 -1.66 0.16", "N -1.61 -4.75 -0.01", "N -1.66 1.51 0.00", "N -4.71 -4.75 0.21", "N -4.71 1.51 0.20"]}}, "as_the_other_functionals_relaxed_it": {"rev-vdW-DF2": {"lattice_longer_by_percent": 0.4, "binding": "2 of its Cl are each bonded to 1 Ta of the surface; its Ga is bonded to 1 Ta of the surface.", "bond_from_its_Cl_to_Ta_ang": 2.48}}, "orbital_levels_from_the_vacuum_eV": {"about": "An empty level within 1.2 eV of the vacuum is left out.", "r²SCAN+rVV10": {"free_adsorbate": {"highest_filled": -8.37, "lowest_empty": -2.71}}}, "notes_on_the_results": {"doubts": ["It counts as whole, but has 2 Ga–Cl bonds stretched by over 18%, and so has gone part of the way to a reaction."]}, "runs_below": "They are those on the slab with its adsorbate, and any that ran out of memory. The references' had like inputs, and are left out with their warnings. The first steps were stopped after six on purpose, which the DFT code can call a failure.", "run_times": ["run in the DFT code that needed more memory, 21 runs: 126 to 634 s each on 8 vCPUs (AMD EPYC, Intel Xeon).", "relaxations with a learned potential, and not DFT (100 atoms): 30 s on one shared H100.", "search for poses with the learned potential PET-MAD-S 1.6.0 and D3 (100 atoms): 771 s on 16 vCPUs (Intel Xeon).", "r²SCAN+rVV10 first steps from several poses in the DFT code, 4 runs (100 atoms): 1,370 to 1,886 s each on 16 vCPUs (AMD EPYC, Intel Xeon).", "r²SCAN+rVV10 relaxation, 5 runs (100 atoms): 454 to 928 s each on 16 vCPUs (AMD EPYC, Intel Xeon).", "r²SCAN+rVV10 forces at displaced structures, for vibrations, in the DFT code (100 atoms): 7,995 s on 16 vCPUs (Intel Xeon).", "r²SCAN+rVV10 single point, 3 runs (100 atoms): 539 to 702 s each on 16 vCPUs (AMD EPYC, Intel Xeon).", "rev-vdW-DF2 relaxation, 2 runs (100 atoms): 312 to 517 s each on 16 vCPUs (AMD EPYC, Intel Xeon).", "rev-vdW-DF2 single point, 2 runs (100 atoms): 137 to 160 s each on 16 vCPUs (AMD EPYC, Intel Xeon).", "vdW-DF2 relaxation, 2 runs (100 atoms): 611 to 1,433 s each on 16 vCPUs (Intel Xeon).", "vdW-DF2 single point, 2 runs (100 atoms): 247 to 319 s each on 16 vCPUs (Intel Xeon)."]}